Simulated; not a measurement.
{"formula": "NbNi2Ru", "space_group": "P4/mmm", "property": "magnetic ground state among collinear orders", "method": {"name": "r²SCAN", "program": "dft", "known_error": "On metals of V to Ni other than oxides and halides in our tests, it told rightly whether a magnet has a net moment or is an antiferromagnet in 82 of 96, made strong magnets' net moments 14% too large on average, and gave moments to 13 of 22 that have no magnetic order. Its competing phases and elements may have used any of our builds. Put on one zero, their energies agreed within 0.13 meV per atom in nine of ten, but about one magnetic run in fifty ended in another state."}, "notes": ["The moments are spins alone, and a site's is that within a sphere whose radius is about 0.4 of its atom's shortest bond.", "Moments that are too large can reverse the polarisation's sign, as they do in iron.", "In our tests r²SCAN made most magnetic metals' net moments too large, a few by over half. A weak moment can be several times too large, and even a large one may not be real."], "caution": "Some of these results are doubtful; see the notes after them.", "values": {"magnetic_order": "ferromagnetic", "kind_of_order_is_decided_in_this_method": true, "net_moment_μB_per_formula_unit": 0.57, "magnetisation_T": 0.13, "site_moments_μB": {"Nb": -0.06, "Ni": 0.29, "Ru": 0.15}, "spin_polarisation_at_fermi_level_percent": -58, "list_of_orders": [{"order": "parallel spins", "energy_meV_per_magnetic_atom": 0}, {"order": "no moments", "energy_meV_per_magnetic_atom": 6.3}]}, "structure": {"cell": {"a": 3.666, "c": 3.841}, "sites": [["Nb", "1a", 0, 0, 0], ["Ni", "2e", 0, 0.5, 0.5], ["Ru", "1c", 0.5, 0.5, 0]], "relaxed_in": "r²SCAN", "starting_structure": "a calculated one from the Alexandria database"}, "ground_state": {"method": "r²SCAN", "program": "dft", "energy_above_hull_meV_per_atom": 0}, "notes_on_the_results": {"notes": ["By their coarse meshes of k-points, the list's energies can be several meV off.", "The polarisation is averaged over about 0.1 eV, and is negative since it favours the minority spin.", "DFT often gives a metal weak moments that the real one lacks, so this one's may not be real.", "This is the lowest state found from seven collinear starts. The list's distances and energies, per Ni, are from rougher runs with fewer k-points, on the structure relaxed from parallel spins. With the two compared states relaxed and with the full k-points, the best other state lies 6.9 meV per Ni higher."]}}